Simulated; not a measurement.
{"fragment": "Ir", "formula": "Ir", "covered_by": "O*, 10 in the cell, or 9.7 a nm²", "face": "Ir(111)", "about": "Part of a network of reactions for the thermal atomic layer deposition of Ir on itself. The slab was cut from the crystal at rev-vdW-DF2's lattice (a = 3.859 Å), and is 11.1 Å thick, with its lowest 67% of atoms held. In rev-vdW-DF2's tests of this slab with Cl, CO and an adatom, a finer k-mesh than the energies' moved an energy of adsorption by up to 0.02 eV (1.0%), a wider cell (where the site was the same) by 0.05 eV (2.3%), and more held layers by 0.06 eV (2.9%), where the percentages are of those energies' mean size.", "method": "Plane-wave PAW DFT in our DFT code. rev-vdW-DF2 made the structures and vibrations, from starts that learned potentials proposed, and r²SCAN+rVV10, optB88-vdW and RPBE are single points on those structures. optB88-vdW is close kin to rev-vdW-DF2, so their agreement shows little. RPBE has no dispersion, so it binds large fragments too weakly, to the slab and to each other. A star marks what is adsorbed. Energies are electronic, with no zero-point energy unless they say so. PET-MAD ran with D3 dispersion. The slab is Ir96, with its lowest 64 atoms held, in a cell of 1.03 nm² by 27.5 Å, with a dipole correction. Its k-mesh is 2×2 shifted for structures and 3×3 shifted for energies, which are extrapolated from a Gaussian smearing of 0.2 eV. Each energy had a search for lower electronic states. rev-vdW-DF2's also tested for a magnet, and the other methods have spin only where it found one. In a bond or a structure the slab's atoms are marked (s) and the layer's (l), and z is from the slab's highest atom under the layer alone. Atoms count as bonded within 1.22 times the sum of their covalent radii plus 0.1 Å, and hollows of different stacking aren't told apart. Wavenumbers are with the slab held still, so by the reduced mass the stretch of a bond to one of its atoms is too low, by up to about half where that atom is much the lighter. The layer is held still too, so the stretch of a heavy atom's bond to one of its light atoms can be several times too low. The layer's copies are spectators, and whatever the equation names is added to them. Every structure has that same count, which stay whole on the slab but are arranged anew, and its energy is taken against the layer alone, as its own search arranged it, which needn't be the lowest way. What is added can squeeze the spectators into the rest of a small cell, which can cost more than on a wide face at this coverage. Only a metal atom that is added, bare or in a complex, may bond to spectators, and not if one of its ligands is their like. Any other bond to one counts as another species, and so as another step. Whether such a layer would form, or last at a process's temperature, isn't tested here.", "the_layer_alone_in_rev-vdW-DF2": {"copies_by_their_bonds": {"O to 3 Ir": 10}}, "known_errors": ["Against 9 binding energies of H, O and small molecules on Ru, Rh and Ir, derived from measurements, the mean absolute error was 0.33 eV (29% of the mean size) in rev-vdW-DF2, 0.49 (43%) in r²SCAN+rVV10, 0.33 (29%) in optB88-vdW and 0.29 (25%) in RPBE. In rev-vdW-DF2, all of them were too strong. RPBE's error is mostly that of NH₃ and two alkanes, which it binds too weakly or not at all. In rev-vdW-DF2, 7 differences between them of over 0.2 eV (0.61 on average) were 25% off, and 100% had the right sign. So rev-vdW-DF2 missed our pass mark (0.2 eV and 25%, with differences under 50% off and 85% right in sign). Trends between faces are barely tested. No measured case had a halogen, a precursor or a large ligand, or was on Mo or a compound.", "That check is of clean faces. Among spectators only two values were checked, water's binding among O on Ru and CO's barrier to burning among O on Rh (with 0.44 of a layer, against the measured 0.5), and the mean absolute error was 0.18 eV (20% of the mean size) in rev-vdW-DF2, 0.33 (37%) in r²SCAN+rVV10, 0.18 (21%) in optB88-vdW and 0.27 (30%) in RPBE. These are too few for a pass.", "A lower arrangement may exist. A fragment that is no step's reactant has seldom had such a start.", "Of 161 random states and tops on covered faces, a search twice as long from another seed found one lower by over 0.1 eV for 29 (18%), by 1.12 eV at most, and only a higher one for 25. It found one for 1 of the 2 that had none.", "In 14 random cases with no spin in the narrower cells, VASP's r²SCAN+rVV10 gave the saddles' heights over their two ends within 0.008 eV of this program's on average (1.0% of their mean size), and 0.04 eV at worst."], "search": "The learned potential PET-MAD relaxed 72 starts, and then 32 changes to the lowest. Some were set aside, as a spectator rose out of contact with the slab (8 starts). Another learned potential relaxed the lowest again. DFT relaxed 4 of the proposed structures.", "reaction": "Ir(solid) → Ir*", "its_energy_eV": {"covered": {"rev-vdW-DF2": 1.09, "r²SCAN+rVV10": 1.36, "optB88-vdW": 0.95, "RPBE": 0.84, "range": "0.52 eV, 49% of their mean size (0.41 eV without RPBE)", "signs": "agree"}, "clean": {"rev-vdW-DF2": 1.83, "r²SCAN+rVV10": 1.93, "optB88-vdW": 1.73, "RPBE": 1.72}}, "rise_from_the_clean_face_eV": {"rev-vdW-DF2": -0.74, "r²SCAN+rVV10": -0.58, "optB88-vdW": -0.78, "RPBE": -0.88, "range": "0.30 eV, 40% of their mean size (0.20 eV without RPBE)", "signs": "agree"}, "in_rev-vdW-DF2": {"bonded": "Ir to 2 Ir; Ir to a spectator's O (×2)", "bonded_on_the_clean_face": "Ir to 3 Ir", "bonds_to_the_slab_Å": {"Ir1–Ir(s)": [2.53, 2.59]}, "bader_charge_e": 0.88, "work_function_eV": {"the_layer_alone": 6.36, "with_it": 6.05}, "wavenumbers_cm-1": "98 161 249", "to_the_nearest_spectators_Å": ["Ir1–O(l) 1.85", "Ir1–O(l) 1.85", "Ir1–O(l) 3.04"], "structure_Å": "Ir1 0.00 0.00 2.04; Ir(s) -0.71 -1.29 -0.09; Ir(s) 0.60 1.07 -0.17; O(l) -1.63 0.87 1.91; O(l) 1.56 -0.98 1.93; O(l) -2.07 -2.07 1.22"}, "run_times": ["a search for a fragment's layers with the learned potential PET-MAD (114 atoms): 1,346 s on 16 vCPUs (AMD EPYC).", "anneals by molecular dynamics, and relaxations with a learned potential, and not DFT (106 atoms): 139 s on one shared H100.", "relaxations with a learned potential, and not DFT, 2 runs (106 to 107 atoms): 1 to 2 s each on one shared H100.", "rev-vdW-DF2 relaxation of a slab in our DFT code, 9 runs (106 to 107 atoms): 68 to 230 s each on 16 vCPUs (AMD EPYC, Intel Xeon).", "rev-vdW-DF2 single point on a slab in our DFT code, with a search for lower electronic states, 3 runs (106 to 107 atoms): 48 to 722 s each on 16 vCPUs (AMD EPYC).", "a search for a fragment's poses with the learned potential PET-MAD (97 atoms): 60 s on 16 vCPUs (AMD EPYC).", "a search for a fragment's poses among spectators with the learned potential PET-MAD (107 atoms): 331 s on 16 vCPUs (AMD EPYC).", "r²SCAN+rVV10 single point on a slab in our DFT code, with a search for lower electronic states, 2 runs (106 to 107 atoms): 225 to 353 s each on 16 vCPUs (AMD EPYC, Intel Xeon).", "optB88-vdW single point on a slab in our DFT code, with a search for lower electronic states, 2 runs (106 to 107 atoms): 71 to 156 s each on 16 vCPUs (AMD EPYC).", "RPBE single point on a slab in our DFT code, with a search for lower electronic states, 2 runs (106 to 107 atoms): 48 to 94 s each on 16 vCPUs (AMD EPYC, Intel Xeon).", "rev-vdW-DF2 force constants of an adsorbate by finite differences in our DFT code (107 atoms): 292 s on 16 vCPUs (Intel Xeon)."]}